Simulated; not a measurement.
{"formula": "SrSO4", "space_group": "Pnma", "property": "relaxed structure and ground state", "method": {"name": "HSEsol", "program": "dft", "in_general": "The crystal is relaxed with density functional theory in a plane-wave PAW code, using HSEsol, a hybrid of PBEsol with a quarter of exact exchange at short range, with spin. DFT starts from a learned potential's guess (PET-MAD or PET-OMat) where that lies near the starting structure, and from the starting structure too where the guess goes far. A few collinear magnetic orders are tried wherever a moment survives, and the relaxation keeps the starting symmetry unless such an order lowers it. All this is at 0 K, for perfectly ordered crystals, without zero-point energy, spin–orbit coupling, a Hubbard U or long-range dispersion forces. Here r²SCAN relaxes each crystal first and searches its magnetic orders. HSEsol then relaxes it again on a coarser k-mesh, and its energy is corrected to the usual mesh by the change that r²SCAN shows between the two. In HSE06, where we tested it, that leaves an error of about 2 meV per atom in an insulator, and up to 20 in a metal. Where both functionals give a crystal no moments and a gap of over 0.15 eV, and r²SCAN shows that the coarser mesh displaces its structure, that is corrected in the same way.", "caveats": ["HSEsol keeps HSE06's screening length, which HSE06's authors chose partly by its agreement with 13 solids' measured band gaps, and this crystal may have been among them."]}, "structure": {"cell": {"a": 8.278, "b": 5.322, "c": 6.82}, "sites": [["Sr", "4c", 0.1839, 0.25, 0.1571], ["S", "4c", 0.0624, 0.25, 0.6835], ["O", "4c", 0.1946, 0.25, 0.5407], ["O", "4c", 0.4046, 0.25, 0.91], ["O", "8d", 0.0777, 0.0252, 0.8098]], "relaxed_in": "HSEsol", "starting_structure": "a measured one from the Crystallography Open Database", "before_relaxation": {"space_group": "Pnma", "cell": {"a": 8.355, "b": 5.346, "c": 6.867}, "sites": [["Sr", "4c", 0.1839, 0.25, 0.1582], ["S", "4c", 0.062, 0.25, 0.685], ["O", "4c", 0.1929, 0.25, 0.5418], ["O", "4c", 0.4048, 0.25, 0.9077], ["O", "8d", 0.0778, 0.0256, 0.8107]]}}, "values": {"volume_Å3_per_atom": 12.52, "density_g_per_cm3": 4.06, "formation_energy_eV_per_atom": -2.416, "band_gap_eV": 8.15, "least_direct_gap_eV": 8.23, "magnetic_order": "none"}, "measured": ["Measured at an unlisted temperature: a = 8.355 Å, b = 5.346 Å and c = 6.867 Å (Jacobsen et al., The Canadian Mineralogist 36, 1053, 1998; COD 9004483). The relaxed volume is 2.0% smaller. In the measured cell, the relaxed fractional coordinates put every atom within 0.02 Å of its measured place."], "notes_on_the_results": {"notes": ["Relaxed SrSO₄: space group Pnma, 24 atoms in the primitive cell, 12.52 Å³ per atom, 4.06 g/cm³", "Neighbours: Sr has 10 O at 2.49 to 2.95 Å [2 more O at 3.25 Å]. S has 4 O (1 at 1.45, 1 at 1.47 and 2 at 1.48 Å). O1 has 1 S at 1.47 Å and 3 Sr (1 at 2.62 and 2 at 2.95 Å). O2 has 1 S at 1.45 Å and 1 Sr at 2.49 Å. O3 has 1 S at 1.48 Å and 3 Sr (1 at 2.62, 1 at 2.67 and 1 at 2.80 Å).", "Formation energy: −2.416 eV per atom, from fcc Sr (space group Fm-3m, ferromagnetic in the lowest state that our search found in HSEsol, unlike the real metal), orthorhombic S₈ (space group Fddd) and O₂ molecules.", "Magnetism: no moments.", "r²SCAN had relaxed the crystal to 12.84 Å³ per atom.", "Band gap (HSEsol): 8.15 eV, indirect, from a point near k = (0, 0, 0.33) to Γ. The least direct gap is 8.23 eV, at Γ. On this structure r²SCAN's gap is 7.20 eV, and its least direct gap is 7.27 eV. Here k is in the reciprocal axes of the conventional cell."]}, "run_times": {"this_calculation": ["r²SCAN single point, 4 runs (24 atoms): from 5 s (12 k-points) to 89 s (36 k-points, spin-polarised) on 4 vCPUs (Intel Xeon), summing to 2.0 min.", "r²SCAN relaxation (24 atoms, 36 k-points, 7 steps): 57 s on 16 vCPUs (Intel Xeon).", "HSEsol relaxation (24 atoms, 12 k-points, 7 steps): 7.7 min on 16 vCPUs (Intel Xeon).", "r²SCAN single point with band energies (24 atoms, 36 k-points, bands at 73 k-points): 19 s on 16 vCPUs (AMD EPYC).", "r²SCAN single point with band energies, 2 runs (24 atoms, 36 k-points): 10 s (bands at 10 k-points) and 20 s (bands at 21 k-points) on 4 vCPUs.", "HSEsol single point with band energies (24 atoms, 24 k-points, bands at 2 k-points): 60 s on 16 vCPUs (Intel Xeon).", "Together these used 2.8 vCPU-hours."]}}